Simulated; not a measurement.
{"formula": "Y6CoGa2", "space_group": "P-62m", "property": "a calculation that gave no result", "of": {"calculation": "the spins' linear response", "settings": {"transition": "Curie", "functional": "r2SCAN"}}, "method": {"name": "the spins' linear response, for the crystal as relaxed in r²SCAN", "program": "dft"}, "notes": ["The remaining notes are on the crystal's structure and ground state.", "r²SCAN puts the magnetic metals Cr, Fe and Co too low in energy beside many of their compounds, so one that has been made can seem unstable, most of all where that element is among its competing phases.", "r²SCAN can give a metal moments that are too large, or that the real one lacks, and can choose the wrong order."], "structure": {"cell": {"a": 8.356, "c": 3.83}, "sites": [["Y", "3f", 0.41, 0, 0], ["Y", "3g", 0.7593, 0, 0.5], ["Co", "1a", 0, 0, 0], ["Ga", "2d", "1/3", "2/3", 0.5]], "relaxed_in": "r²SCAN", "starting_structure": "a calculated one from the Alexandria database"}, "ground_state": {"method": "r²SCAN", "program": "dft", "energy_above_hull_meV_per_atom": 70, "magnetic_order": "ferrimagnetic"}, "notes_on_the_results": {"notes": ["The calculation in r²SCAN gave no ordering temperature. The response couldn't be completed, as happens where a moment dies on the finer mesh or the state is unstable, so there are no values.", "The remaining notes are on the crystal's structure and ground state.", "The search of magnetic orders also led to another form, with space group Pmc2_1 and 25.87 Å³ per atom, which is 3 meV per atom lower."]}, "run_times": {"this_calculation": ["r²SCAN single point (9 atoms, 112 k-points, spin-polarised, light settings): 18 s on 4 vCPUs (Intel Xeon).", "r²SCAN single point with exchange couplings, stopped by an error (9 atoms, 468 k-points, spin-polarised): 3.4 min on 16 vCPUs (AMD EPYC).", "Together these used 55 vCPU-minutes."]}}